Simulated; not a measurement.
{"formula": "InTeS", "space_group": "Cmcm", "property": "optical response and colour of a metal", "method": {"name": "r²SCAN+rVV10", "program": "dft", "known_error": "In our tests on 21 metals, its reflectance near 633 nm missed the measured one by 4 percentage points in the median, but by 19 to 28 in copper, TiN and AuAl₂, and in an earlier test by 38 in VN."}, "notes": ["The spectrum is that of independent particles, without local fields or spin–orbit coupling. The free electrons' damping isn't calculated, but taken as 0.1 eV. The transitions between bands are smeared by 0.1 eV, and their lifetimes, which would smooth peaks and dips, are left out.", "A reflectance is a flat surface's at normal incidence, and the colour is that of its mirror reflection in daylight. They and ε are means over polarisations. The film is free-standing and has that mean ε, and the sunlight is AM1.5G. The sphere is far smaller than the wavelength, and a value for a range is a mean over photon energy. The dip is the lowest clear local minimum from 390 to 750 nm, and its place is only rough.", "The lowest plasmon is taken as the first energy at which ε₁ rises through zero with an ε₂ under 2, or under 5 if that zero is sharp. The strongest peak of energy loss can lie far higher. Over 8 eV ε₁ often grazes zero, so the plasmon can be many eV wide, and another zero could have counted. Its energy hasn't been tested against measurement."], "values": {"unscreened_plasma_energy_of_free_electrons_eV": 3.95, "least_unscreened_plasma_energy_over_polarisations_eV": 0.67, "polarisation_of_plasmon_and_onset": "along c", "lowest_plasmon_eV": 15.86, "interband_onset_eV": 0.47, "reflectance_percent": {"450 nm": 37, "550 nm": 36, "633 nm": 31, "650 nm": 30}, "permittivity_at_633_nm": {"ε1": 11, "ε2": 5.0}, "dip_in_reflectance": {"wavelength_nm": 710, "reflectance_percent": 27}, "interband_ε2": {"0.5 eV": 1.5, "0.75 eV": 1.3, "1 eV": 1.8, "1.25 eV": 2.2, "1.5 eV": 2.7, "2 eV": 5.3, "3 eV": 9.5, "5 eV": 9.2}, "colour_CIELAB": {"L*": 66, "a*": -4, "b*": -2, "C*": 5}, "sunlight_absorbed_by_an_opaque_piece_percent": 60, "daylight_through_a_10_nm_film_percent": 42, "width_of_hyperbolic_range_eV": 1.21, "absorption_of_a_small_sphere_in_water_um2_per_um3": {"400 to 700 nm": 9.8, "700 to 1350 nm": 7.3}, "mean_interband_ε2_from_800_to_2500_nm": 1.9}, "structure": {"cell": {"a": 3.977, "b": 14.038, "c": 5.622}, "sites": [["In", "4c", 0, 0.1796, 0.25], ["Te", "4c", 0, 0.522, 0.25], ["S", "4c", 0, 0.7992, 0.25]], "relaxed_in": "r²SCAN+rVV10", "starting_structure": "a calculated one from the Alexandria database"}, "ground_state": {"method": "r²SCAN+rVV10", "program": "dft", "energy_above_hull_meV_per_atom": 84, "magnetic_order": "none"}, "notes_on_the_results": {"notes": ["The free electrons' plasma energy is 3.95 eV (2.3 along a, 0.7 along b and 6.4 along c). The plasmon is given for light polarised along c, where the crystal conducts best. That polarisation's ε₁ first rises through zero at 1.66 eV, but with an ε₂ of 3.9 that is too damped to count as a plasmon. With such a loss a zero counts only if its width is under a fifth of its energy, and this one's width is 0.37 eV. The lowest zero that is sharp, or has little loss, is the plasmon at 15.86 eV.", "Up to 8 eV, the mean ε₂ of the transitions between bands has local peaks of 13 at 3.6 eV and 11 at 5.2 eV. For light polarised along c, the ε₂ of the transitions between bands first reaches 1 at 0.47 eV. A clear window, in which it stays under 1 just above the plasmon, is looked for only where the plasmon lies under 5 eV.", "At 633 nm, by axis, ε is 8.6 + 2.2i along a, 18 + 6.9i along b and 5.3 + 5.9i along c. Depending on the polarisation, it reflects 25% along a, 41% along b and 27% along c, a contrast of 15 points by the unrounded values.", "Between 0.5 and 5 eV, a small sphere of it in water absorbs with its most prominent peak at 1.51 eV, where its cross-section for each volume is 17 μm² per μm³ and ε is −3.6 + 3.5i for the polarisation that absorbs most. By 5 eV that cross-section has risen further, to 36. The sphere's plasmon needs ε₁ near −3.5 and a small ε₂.", "From 0.3 eV, the lowest energy that is looked at, to 1.51 eV the crystal is hyperbolic: ε₁ is negative for one polarisation and positive for another, and in both larger in size than ε₂. The loss matters least at 0.90 eV, where ε is 5.2 + 4.0i along a, 12 + 0.58i along b and −38 + 6.2i along c. Its upper end is set by the negative ε₁, and just beyond it ε is −3.3 + 3.6i along c."]}, "run_times": {"this_property": ["r²SCAN+rVV10 single point with independent-particle optics (6 atoms, 360 k-points, 44 empty bands): 28 min on 4 vCPUs (AMD EPYC)."]}}